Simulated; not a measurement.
{"formula": "WCoRuIr", "space_group": "Pmmm", "property": "Mössbauer parameters", "of": {"nucleus": "193Ir"}, "method": {"name": "r²SCAN", "program": "dft", "known_error": "These runs use the DFT code's usual PAW data, as the ground state did."}, "notes": ["The hyperfine field rests on the calculated magnetic order, leaves out its orbital and dipolar parts, which can be as large, and isn't given as a value. It has hardly been tested at this nucleus, and may be several times off.", "Spin–orbit coupling is left out, which can move the gradients at and beside W and Ir. In our tests it moved some heavy elements' by next to nothing, and Bi's in Bi₂Se₃ by over half.", "The gradients are those of the magnetic state, whose order, uneven filling of the orbitals or slight distortion can give a site a gradient or an asymmetry that the structure's symmetry forbids.", "Where the asymmetry is near 1, the signs and Vzz's axis say little.", "The remaining notes are on the crystal's structure and ground state.", "r²SCAN puts the magnetic metals Cr, Fe and Co too low in energy beside many of their compounds, so one that has been made can seem unstable, most of all where that element is among its competing phases."], "caution": "The crystal's structure or ground state is in some doubt; see the notes after the results.", "structure": {"cell": {"a": 3.715, "b": 3.77, "c": 3.837}, "sites": [["W", "1a", 0, 0, 0], ["Co", "1g", 0, 0.5, 0.5], ["Ru", "1f", 0.5, 0.5, 0], ["Ir", "1d", 0.5, 0, 0.5]], "relaxed_in": "r²SCAN", "starting_structure": "a calculated one from the Alexandria database"}, "values": {"sites": {"Ir": {"isomer_shift_mm_per_s": 1.25, "quadrupole_splitting_mm_per_s": -1.31, "Vzz_1e21_V_per_m2": -7.52, "asymmetry": 0.9, "Vzz_axis": "along c", "contact_hyperfine_field_T": null}}}, "ground_state": {"method": "r²SCAN", "program": "dft", "energy_above_hull_meV_per_atom": 115, "magnetic_order": "antiferromagnetic"}, "notes_on_the_results": {"notes": ["The parameters are for atoms at rest. Velocities are for the γ ray of 73 keV. The splitting has the sign of eQVzz, for the ground level's tabulated quadrupole moment Q of +751 mb (Stone, IAEA, INDC(NDS)-0833, 2021).", "At Ir the calculation gives a contact hyperfine field of zero.", "By Löwdin's projections in the DFT code, Ir's d orbitals hold 7.89 electrons, and dxy + dx²−y² − (dxz + dyz)/2 − dz² is +0.06, with z along the axis of Vzz. These counts move charge from anions to cations, so they compare only between sites with like neighbours, and to about 0.03 electron. A positive imbalance makes Vzz more positive, but uneven p orbitals, which aren't counted, often outweigh it.", "The isomer shift is against Ir metal, from the density at the nucleus by a straight line that is fitted to the measured shifts of 7 sites. So few sites make the known error itself unsure, and five of them are complex ions, which we calculated in salts of our own choice.", "The remaining notes are on the crystal's structure and ground state.", "Only some starts reach its moments, and DFT often gives such a metal moments that the real one lacks, so this one's may not be real."]}, "run_times": {"this_property": ["r²SCAN single point with electric field gradients (8 atoms, 3,600 k-points, spin-polarised): 1.8 min on 16 vCPUs (Intel Xeon).", "r²SCAN single point with electric field gradients on a coarser k-mesh as a check (8 atoms, 1,764 k-points, spin-polarised): 60 s on 16 vCPUs (Intel Xeon).", "r²SCAN single point (8 atoms, 2,028 k-points, spin-polarised): 3.0 min on 16 vCPUs (Intel Xeon).", "Together these used 93 vCPU-minutes."]}}